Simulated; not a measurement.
{"formula": "Cu2MoO5", "space_group": "C2/m", "property": "lattice thermal conductivity", "of": {"temperature_K": 600}, "method": {"name": "the phonons' Boltzmann equation with three-phonon, four-phonon and isotope scattering but none by spins, and wave-like tunnelling between branches, on forces from r²SCAN", "program": "The DFT code, phono3py 4.13 and FourPhonon 1.3, with our own scripts for the force constants", "known_error": "In our tests near 300 K, some in PBEsol, crystals that were too anharmonic for this method or had imaginary modes came out at 0.3 to 4 times the measured value."}, "notes": ["The crystal is taken as perfectly ordered, and any mixing of its elements on one kind of site, as in a solid solution, would usually lower the conductivity, and greatly if their masses differ widely.", "An element's sites are numbered in the order in which the structure lists them.", "Wavevectors q are in the reciprocal axes of the conventional cell.", "The remaining notes are on the crystal's structure and ground state.", "r²SCAN can choose the wrong magnetic order, or give one to a crystal that really has none."], "caution": "Some of these results are doubtful; see the notes after them.", "structure": {"cell": {"a": 9.504, "b": 6.497, "c": 8.074, "beta": 121.23}, "sites": [["Cu", "4e", 0.25, 0.25, 0], ["Cu", "4i", 0.0578, 0, 0.1992], ["Mo", "4i", 0.4089, 0, 0.69], ["O", "4i", 0.1548, 0, 0.0345], ["O", "4i", 0.2584, 0, 0.4409], ["O", "4i", 0.319, 0, 0.8304], ["O", "8j", 0.0361, 0.2748, 0.7523]], "relaxed_in": "r²SCAN", "starting_structure": "a calculated one from the Open Quantum Materials Database"}, "values": {"conductivity_W_per_m_K": null}, "ground_state": {"method": "r²SCAN", "program": "dft", "energy_above_hull_meV_per_atom": 31, "magnetic_order": "antiferromagnetic"}, "notes_on_the_results": {"notes": ["The conductivity isn't settled, since at 600 K the calculated widths of its phonons are on average 14.1% of their frequencies, and we trust this perturbation theory only up to 8%. Without four-phonon scattering, whose calculated rates are unsure once they are so high, the mean width would be 7.7%. The fitted force constants give no imaginary phonon.", "The solution itself came to 1.19 W/(m K), as a mean over directions. That and the figures below may be far off, and count as no values. In our tests, crystals that were too anharmonic mostly came out at 0.4 to 0.9 times their measured conductivities, but CuI at 4 times. The force constants were fitted to the forces in 46 randomly displaced supercells, with Born charges found by perturbation theory with PBEsol+U, on the crystal as relaxed in that, with a U of 7 eV on Cu and 4.38 eV on Mo.", "By direction, the solution came to 1.26 W/(m K) along a, 0.88 along b and 0.90 along c, and its principal values are 0.79, 0.88 and 1.91. The lowest lies 18° from c.", "The forces are those of the antiferromagnetic state that was calculated, at 0 K. Its spins then have less symmetry than the crystal, so the fit averages the force constants over their domains, and misses the harmonic forces by 0.6%. Heat that the spins carry is left out, and so is their scattering of phonons. That scattering would lower the lattice's part, above all where the spins are disordered. In our test at 300 K, MnF₂, MnO and MnTe, and NiO and Fe₂O₃ with a U, came out at 0.7 to 1.4 times their measured conductivities, but Cr₂O₃ at 3.4 times.", "The heat capacity is 2.86 MJ/(m³ K). In displacements as large as classical thermal motion's, the cubic forces are 23% of the harmonic ones. The strongest bonds set that figure, which says little of a loosely held atom. Over all the modes, most of which carry little heat, the phonons' widths are on average 14.1% of their frequencies, and would be 7.7% without four-phonon scattering. Four-phonon collisions make 41% of the scattering of those that carry the heat.", "Half of the heat is carried by phonons below 43 cm⁻¹, and nine tenths below 289, in a spectrum that reaches 982 and whose widest gap runs from 561 to 755. Half is carried by free paths of over 4.2 nm, in modes that hold 0.66% of the heat capacity. Half is carried by phonons that are faster than 2.5 km/s, and half by those that live longer than 1.2 ps. These medians follow whichever modes still carry the heat, so more scattering can raise them. Those figures are of the mean over directions. In the worst one, half of the heat is carried by modes that hold 0.24% of the heat capacity, and the carriers' velocities have a median component that way of 1.8 km/s, and their lifetimes a median of 2.2 ps. In the best, those are 0.48%, 2.4 km/s and 1.1 ps.", "By frequency, in steps of 50 cm⁻¹ from zero, the shares of the heat are 58, 14, 7, 4, 5, 3, 2, 1, 0 and 1%, with 5% above 500. By branch, counted from the lowest at each wavevector, the first 6 carry 22, 29, 16, 1, 2 and 1%, and the other 42 together 29%.", "These are the 8 modes with the largest shares of the heat on this mesh of 490 wavevectors, each with its number of equivalent wavevectors, its frequency, speed and lifetime, and their joint share: branch 3 at q = (0, 0, 1/7), ×2, 43 cm⁻¹, 6.9 km/s, 4.4 ps, 4.8%; branch 1 at q = (0, 0, 1/7), ×2, 13 cm⁻¹, 2.5 km/s, 24 ps, 3.5%; branch 2 at q = (0, 1/7, 0), ×2, 21 cm⁻¹, 2.9 km/s, 12 ps, 2.6%; branch 2 at q = (1/5, 1/7, −1/7), ×4, 26 cm⁻¹, 2.5 km/s, 9.4 ps, 2.5%; branch 2 at q = (1/5, 0, −1/7), ×2, 17 cm⁻¹, 2.8 km/s, 12 ps, 2.5%; branch 3 at q = (1/5, 0, −1/7), ×2, 31 cm⁻¹, 4.3 km/s, 5.0 ps, 2.3%; branch 2 at q = (0, 1/7, 1/7), ×4, 29 cm⁻¹, 2.8 km/s, 6.4 ps, 2.2%; branch 1 at q = (1/5, 0, 0), ×2, 22 cm⁻¹, 2.9 km/s, 9.8 ps, 2.0%. The modes nearest Γ also stand for the longer waves that the mesh misses, so their shares, and those of the lowest frequencies, depend on the mesh. The four-phonon rates are sampled at random, so the lifetime and share of a mode that is scattered mostly that way can be far off.", "It would be 48% higher without four-phonon scattering, the same with one isotope of each element, and the same by relaxation times. Tunnelling between modes gives 52% of it, or 0.62 W/(m K), which is left out of the shares of the heat above. Our own correction for the longest sound waves, which phono3py's mesh samples poorly, gives 7% of the conductivity. In grains of 100 nm, whose walls scatter every phonon, it is 1.13 W/(m K), or 95% as much. Of the heat in those grains, tunnelling aside, half is carried below 48 cm⁻¹ and nine tenths below 310, and the lowest three branches carry 64%. With the bulk crystal's tunnelling, the conductivity within such a grain is 1.18 W/(m K) along a, 0.85 along b and 0.86 along c. Tunnelling isn't calculated again for the mean values without four-phonon scattering, with one isotope of each element and in grains, but is held at 0.62 W/(m K).", "By the fitted force constants, the lowest optical mode at Γ is 63 cm⁻¹, moving the atoms mostly along b, with 54% of its kinetic energy on O (30% on O3 and 18% on O4) and 46% on Mo; and the lowest mode of the waves that double the cell, at the zone-boundary point q = (1, 0, 0), is 22 cm⁻¹, moving the atoms mostly along b, with 69% of its kinetic energy on Cu (41% on Cu2 and 28% on Cu1), 18% on O and 13% on Mo. Under 40 cm⁻¹ the fit can be off by tens of cm⁻¹, and can hide a weak instability.", "At 600 K its phonons are strongly damped. Heat then also shifts their frequencies, which is left out, and can change the value by a third or more.", "A separate calculation of its harmonic spectrum, by frozen waves, found no imaginary mode at its own wavevectors.", "The remaining notes are on the crystal's structure and ground state.", "In its magnetic order, a distortion shifts atoms by up to 0.02 Å, which is averaged out in the structure that is given.", "Without a U, the gap in r²SCAN of a compound with moments on an open d shell can be several times too narrow."]}, "run_times": {"this_property": ["Drawing of randomly displaced supercells: 4 s on 4 vCPUs (AMD EPYC).", "r²SCAN single point, 50 runs (spin-polarised): from 43 s (128 atoms, 3 k-points) to 4.0 min (160 atoms, 9 k-points) on 16 vCPUs (AMD EPYC), summing to 70 min.", "PBEsol+U single point, 2 runs (32 atoms, 24 k-points, spin-polarised): 31 s each on 4 vCPUs (AMD EPYC).", "PBEsol+U single point (32 atoms, 90 k-points, spin-polarised): 40 s on 16 vCPUs (AMD EPYC).", "PBEsol+U search for the lowest filling of the orbitals (32 atoms, 8 k-points, spin-polarised, light settings): 62 s on 4 vCPUs (AMD EPYC).", "PBEsol+U relaxation (32 atoms, 24 k-points, spin-polarised, 6 steps): 29 s on 16 vCPUs (AMD EPYC).", "PBEsol+U single point with band energies, 3 runs (32 atoms, 90 k-points, spin-polarised): from 47 s (bands at 20 k-points) to 81 s (bands at 73 k-points) on 16 vCPUs (AMD EPYC), summing to 3.0 min.", "PBEsol+U DFPT permittivity and Born charges with their ground state (32 atoms, 36 k-points, 96-point k-mesh for the field's response in a reduced basis, spin-polarised): 11 min on 16 vCPUs (AMD EPYC).", "phono3py and FourPhonon, phonon Boltzmann transport with three-phonon scattering and randomly sampled four-phonon processes, after a fit of force constants to given forces (16 atoms, 490 three-phonon q-points): 4.9 min on 16 vCPUs (Intel Xeon).", "Together these used 24 vCPU-hours."]}}